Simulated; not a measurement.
{"formula": "Ca3HfZr2N6", "space_group": "C2/m", "property": "point defect", "of": {"defect": "Mn on Hf's site"}, "method": {"name": "HSE06 supercell at one k-point, with the atoms held where r²SCAN left them after a search in PBEsol, and corrected for its size", "program": "VASP 6.6.1, with our DFT code for the band gap and the permittivities, and pydefect 0.10.1 for the correction", "known_error": "Twelve levels of V to Ni in five semiconductors, none an oxide or halide, lay 0.2 eV too near the valence band on average and up to 0.75."}, "notes": ["Charges from +3 to −1 were calculated, in a supercell of 72 atoms whose images lie 9.9 Å apart. There, at one mean-value k-point, away from Γ, VASP relaxed 32 defect structures with PBEsol, and then, with r²SCAN, the best at each charge that the defect held. A relaxation stops, often at its first step in the second functional, once it is predicted to gain under 4 meV more in the first or 8 meV in the second, and that gain is counted. One that runs out of steps may have up to 50 meV left. The size correction (after Kumagai and Oba) uses a static permittivity of 29 to 93 by axis.", "Where Mn has a partly filled d or f shell, its levels are less sure, since its structures and spins come from semilocal functionals, and a hybrid too can misplace such a shell.", "Only the nearest neighbours are listed, so longer bonds may be left out."], "values": {"host_band_gap_eV": 1.41, "stable_charges": [0], "transition_levels": []}, "structure": {"cell": {"a": 14.691, "b": 3.3, "c": 6.767, "beta": 105.31}, "sites": [["Ca", "2a", 0, 0, 0], ["Ca", "4i", 0.3335, 0, 0.6664], ["Hf", "2c", 0, 0, 0.5], ["Zr", "4i", 0.3337, 0, 0.1672], ["N", "4i", 0.1578, 0, 0.6016], ["N", "4i", 0.1744, 0, 0.0638], ["N", "4i", 0.4927, 0, 0.2718]], "relaxed_in": "r²SCAN", "starting_structure": "a calculated one from the Alexandria database"}, "ground_state": {"method": "r²SCAN", "program": "our DFT code", "energy_above_hull_meV_per_atom": 1, "magnetic_order": "none"}, "notes_on_the_results": {"notes": ["VASP then ran HSE06 on three of the defect's structures and on the perfect cell, with the atoms held. Those are the states that were stable in r²SCAN or might become so, with any other spin that lay lowest in PBEsol but that neither of the two could hold, and the hybrid hasn't tested any other charge. The valence-band top is the perfect cell's highest level, moved by r²SCAN's step from its k-point to the true top, and the gap of 1.4 eV is HSE06's by our DFT code. These values leave out spin–orbit coupling, which narrows the ground state's gap by 0.02 eV.", "The defect is neutral at every Fermi level, with no level found in the gap. No positive state was found to be stable in the gap. No negative state was found to be stable in the gap.", "Counting from the valence-band top, the study from r²SCAN's energies, in the same gap, has no level in the gap.", "At a charge of 0, with three unpaired electrons and 88% of the atoms' spin on one Mn, it has 6 N at 1.99 to 2.43 Å, where Hf had 6 N at 2.24 Å.", "In HSE06 some of the charge is in a band at a charge of +3 and −1, so those are left out.", "The remaining notes are on the crystal's structure and ground state.", "At its size, the gap in r²SCAN is typically 20 to 40% too narrow, by our tests, and can be under half the real one."]}, "run_times": {"this_property": ["Our DFT code, r²SCAN single point (12 atoms, 64 k-points): 11 s on 4 vCPUs (AMD EPYC).", "Our DFT code, HSE06 single point with band energies (12 atoms, 96 k-points, bands at 2 k-points): 52 min on 16 vCPUs (AMD EPYC).", "Our DFT code, r²SCAN single point with band energies (12 atoms, 135 k-points, bands at 4 k-points): 20 s on 4 vCPUs (Intel Xeon).", "Our DFT code, r²SCAN DFPT Γ-point phonons, permittivity and Born charges with their ground state (12 atoms, 160 k-points, further k-points of its own for the field's response): 89 s on 16 vCPUs (AMD EPYC).", "pydefect, finite-size charge corrections, 34 runs: 2 to 4 s each on 4 vCPUs, summing to 82 s.", "Its runs, timed or not, include those on the perfect crystal, and the semilocal search for the defect's structures."]}}